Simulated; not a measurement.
{"formula": "KLi2UCl6", "space_group": "C2/c", "property": "magnetic ordering temperature, exchange couplings and magnons", "method": {"name": "r²SCAN+U (U = 1 eV on uranium) fit to collinear orders' energies, with a classical Monte Carlo", "program": "The DFT code and UppASD 6.0.2", "known_error": "Our tests had too few crystals with such spins to give its error."}, "notes": ["These values belong to the calculated collinear order, which may well not be the real one, and another order would have others.", "The couplings are from the energies of collinear orders, with the relaxed crystal held. 14 runs were made, in cells of up to 40 atoms. The k-meshes have 9 to 18 points.", "The remaining notes are on the crystal's structure and ground state.", "The ground state's moments on uranium are the spins alone, without the orbital moments that spin–orbit coupling brings. The real moments on uranium, and their order, may be quite different, or they may vanish.", "In our tests on UO₂, CeO₂ and CeF₃, the gap in r²SCAN+U was about 1 to 3 eV too narrow (against the measured gaps in Chen and Kaltsoyannis, J. Phys. Chem. C 126, 11426, 2022; Lukens et al., Chemical Science, 2023; and Itoh et al., Journal of Luminescence, 2009).", "With spin–orbit coupling a gap in r²SCAN+U is usually too narrow, so it needn't be nearer the real one than the gap without.", "r²SCAN+U can choose the wrong magnetic order, or give one to a crystal that really has none."], "caution": "Some of these results are doubtful; see the notes after them.", "structure": {"cell": {"a": 14.06, "b": 12.431, "c": 7.858, "beta": 114.87}, "sites": [["K", "4e", 0, 0.0939, 0.25], ["Li", "8f", 0.2017, 0.4292, 0.1403], ["U", "4e", 0, 0.7229, 0.25], ["Cl", "8f", 0.1035, 0.2768, 0.1346], ["Cl", "8f", 0.1164, 0.1081, 0.6926], ["Cl", "8f", 0.1529, 0.4336, 0.8047]], "relaxed_in": "r²SCAN+U (U = 1 eV on uranium)", "starting_structure": "a calculated one from the Alexandria database"}, "values": {"curie_temperature_K": null}, "ground_state": {"method": "r²SCAN+U", "program": "dft", "energy_above_hull_meV_per_atom": 68, "magnetic_order": "ferromagnetic", "kind_of_order_is_decided_in_this_method": false}, "notes_on_the_results": {"notes": ["Because of the f moments of U, none of the figures below is given as a value.", "They are fitted to E = −Σ J e·e over pairs of unit vectors, so a positive J favours parallel spins. There are 5 couplings, out to 9.4 Å, which take in those of longer bonds. The fit misses the energies by 0.00 meV per spin, where those energies span 0.02 meV per spin. The spins are U 3.0 μB, by the orders' net moments. Spin–orbit coupling is left out, and the functional describes the f moments of U badly, so what follows may be far from the truth.", "No coupling reaches 0.01 meV, so its spins are as good as free, and there are no values.", "The remaining notes are on the crystal's structure and ground state.", "The magnetic order is undecided, since the lowest states are too close to rank with confidence."]}, "run_times": {"this_property": ["r²SCAN+U single point, 2 runs (20 atoms, 18 k-points, spin-polarised): 2.9 to 4.1 min each on 4 vCPUs (Intel Xeon).", "r²SCAN+U single point, 12 runs (40 atoms, spin-polarised): from 71 s (9 k-points) to 2.7 min (12 k-points) on 16 vCPUs (Intel Xeon), summing to 21 min.", "Together these used 6.1 vCPU-hours."]}}